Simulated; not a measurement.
{"fragment": "CH2OH", "formula": "CH3O", "face": "Mo₅Si₃(110)", "about": "Part of a network of reactions for the thermal atomic layer deposition of Mo5Si3 on itself. The slab was cut from the crystal at rev-vdW-DF2's lattice (a = 9.661, c = 4.905 Å), and is 6.8 Å thick, with its lowest 39% of atoms held and Si outermost. In rev-vdW-DF2 it had the lowest surface energy of 18 endings of 3 low-index faces that aren't polar, each in its smallest cell, at chemical potentials midway between those of the film's equilibria with its two neighbouring solids. In rev-vdW-DF2's tests of this slab with Cl, CO and an adatom, a finer k-mesh than the energies' moved an energy of adsorption by up to 0.01 eV (0.7%), a wider cell (where the site was the same) by 0.010 eV (0.5%), and more held layers by 0.11 eV (5.8%), where the percentages are of those energies' mean size.", "method": "Plane-wave PAW DFT. rev-vdW-DF2 made the structures and vibrations, from starts that learned potentials proposed, and r²SCAN+rVV10, optB88-vdW and RPBE are single points on those structures. optB88-vdW is close kin to rev-vdW-DF2, so their agreement shows little, and RPBE has no dispersion, so it binds large fragments too weakly. A star marks what is adsorbed. Each fragment is alone in its cell on a clean face, where a film that grows is crowded and rough. Energies are electronic, with no zero-point energy unless they say so. The slab is Mo30Si24, with its lowest 21 atoms held, in a cell of 1.01 nm² by 22.5 Å, with a dipole correction. Its k-mesh is 2×2 shifted for structures and 3×3 for energies, which are extrapolated from a Gaussian smearing of 0.2 eV. Each energy had a search for lower electronic states. rev-vdW-DF2's also tested for a magnet, and the other methods have spin only where it found one. Free molecules and solids were relaxed in rev-vdW-DF2 too, in cells and meshes of their own, and each method has one cutoff for them and the slab. Atoms count as bonded within 1.22 times the sum of their covalent radii plus 0.1 Å, and hollows of different stacking aren't told apart. Wavenumbers are with the slab held still, so by the reduced mass the stretch of a bond to one of its atoms is too low, by up to about half where that atom is much the lighter.", "search": "The learned potential PET-MAD relaxed 40 starts, which were made by docking it at random sites. It then tried 16 changes to the lowest. Another learned potential relaxed 96 more starts. DFT relaxed 5 of the proposed structures.", "known_errors": ["Against 9 binding energies of H, O and small molecules on Ru, Rh and Ir, derived from measurements, the mean absolute error was 0.33 eV (29% of the mean size) in rev-vdW-DF2, 0.49 (43%) in r²SCAN+rVV10, 0.33 (29%) in optB88-vdW and 0.29 (25%) in RPBE. In rev-vdW-DF2, all of them were too strong. RPBE's error is mostly that of NH₃ and two alkanes, which it binds too weakly or not at all. In rev-vdW-DF2, 7 differences between them of over 0.2 eV (0.61 on average) were 25% off, and 100% had the right sign. So rev-vdW-DF2 missed our pass mark (0.2 eV and 25%, with differences under 50% off and 85% right in sign). Trends between faces are barely tested. No measured case had a halogen, a precursor or a large ligand, or was on Mo or a compound.", "A random 75 early fragments were searched again, about three times as hard and from another seed. In rev-vdW-DF2 that found a state over 0.1 eV lower (3% of a mean formation energy) in 6 of them, by at most 0.8 eV. The larger ones among them had had about 50 to 65 starts on PET-MAD, where later ones have 112."], "formation_energy_eV": {"reaction": "CH4(g) + H2O(g) → CH2OH* + 1.5 H2(g)", "rev-vdW-DF2": 0.87, "r²SCAN+rVV10": 0.95, "optB88-vdW": 0.82, "RPBE": 1.71, "range": "0.89 eV, 82% of their mean size (0.13 eV without RPBE)", "signs": "agree"}, "in_rev-vdW-DF2": {"bonded": "C to 1 Mo; O to 1 Mo", "bonds_to_the_slab_Å": {"C1–Mo(s)": [2.21], "O4–Mo(s)": [2.19]}, "own_bonds_Å": {"C1–H2": 1.1, "C1–H3": 1.1, "C1–O4": 1.48, "O4–H5": 0.98}, "bader_charge_e": -0.39, "bader_charges_e": {"C1": 0.1, "H2": 0.02, "H3": 0.01, "O4": -1.08, "H5": 0.56}, "work_function_eV": {"clean": 4.92, "with_it": 4.47}, "d_band_centre_of_the_bonded_atoms_when_clean_eV": -0.32, "largest_move_of_a_slab_atom_Å": 0.17, "wavenumbers_cm-1": "116 154 225 337 428 503 595 847 1063 1172 1218 1395 2926 2990 3568", "poses_and_their_eV_above_it_on_the_structures_mesh": [["C to 1 Mo; O to 1 Mo", 0.0], ["C to 1 Si; O to 2 Mo", 0.16], ["C to 1 Si; O to 1 Si", 0.16], ["C to 1 Si; O to 1 Mo", 0.19]], "structure_Å": "C1 0.00 0.00 1.25; H2 0.87 -0.26 1.87; H3 -0.56 0.81 1.73; O4 -0.86 -1.20 1.23; H5 -1.63 -1.12 1.82; Mo(s) 0.53 0.48 -0.84; Mo(s) -1.33 -1.54 -0.88"}, "run_times": ["a search for a fragment's poses with the learned potential PET-MAD (59 atoms): 212 s on 16 vCPUs (Intel Xeon).", "relaxations with a learned potential, and not DFT (59 atoms): 12 s on one shared H100.", "rev-vdW-DF2 relaxation of a slab, 6 runs (54 to 59 atoms): 20 to 371 s each on 16 vCPUs (AMD EPYC, Intel Xeon).", "rev-vdW-DF2 single point on a slab, with a search for lower electronic states, 3 runs (54 to 59 atoms): 14 to 133 s each on 16 vCPUs (AMD EPYC, Intel Xeon).", "r²SCAN+rVV10 single point on a slab, with a search for lower electronic states, 2 runs (54 to 59 atoms): 79 to 105 s each on 16 vCPUs (AMD EPYC, Intel Xeon).", "optB88-vdW single point on a slab, with a search for lower electronic states, 2 runs (54 to 59 atoms): 19 to 46 s each on 16 vCPUs (AMD EPYC).", "RPBE single point on a slab, with a search for lower electronic states, 2 runs (54 to 59 atoms): 16 to 21 s each on 16 vCPUs (AMD EPYC).", "rev-vdW-DF2 force constants of an adsorbate by finite differences in the DFT code (59 atoms): 247 s on 16 vCPUs (AMD EPYC)."]}